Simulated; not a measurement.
{"formula": "Sr2CaNpN4", "space_group": "Fmm2", "property": "band gap", "method": {"name": "HSE06, without phonons or spin–orbit coupling", "program": "dft", "known_error": "We have no test on such magnets, and in our tests on four magnetic dioxides of actinides HSE06 missed the measured gap by 0.3 eV on average."}, "notes": ["Whether the gap is direct is judged in the zone of the magnetic cell, which is twice as large as the crystal's primitive cell and folds its bands.", "Spin–orbit coupling, which is left out, splits a partly filled f shell, and may change this gap markedly.", "The remaining notes are on the crystal's structure and ground state.", "A partly filled 5f shell has several states in r²SCAN, and a calculation can end in one that is up to 0.1 eV per atom above the lowest, with another gap and another ranking of the magnetic orders.", "The ground state's moments on neptunium are the spins alone, without the orbital moments that spin–orbit coupling brings. The real moments on neptunium, and their order, may be quite different, or they may vanish.", "r²SCAN puts the filled 5f levels of neptunium too high and the empty ones too low, so the real gap may be much wider than r²SCAN's.", "r²SCAN can choose the wrong magnetic order, or give one to a crystal that really has none."], "structure": {"cell": {"a": 6.992, "b": 10.733, "c": 6.991}, "sites": [["Sr", "8b", 0.25, 0.25, 0], ["Ca", "4a", 0, 0, 0.2497], ["Np", "4a", 0, 0, 0.747], ["N", "8c", 0, 0.1826, 0.7502], ["N", "8d", 0.2447, 0, 0.5048]], "relaxed_in": "r²SCAN", "starting_structure": "a calculated one, made by putting other elements into a structure from the Materials Project or the Crystallography Open Database and relaxing it with the learned potential PET-OMat"}, "values": {"band_gap_eV": 2.44, "gap_type": "direct", "least_direct_gap_eV": 2.44, "band_gap_with_spin_orbit_eV": null}, "ground_state": {"method": "r²SCAN", "program": "dft", "energy_above_hull_meV_per_atom": 36, "band_gap_eV": 1.41, "band_gap_with_spin_orbit_eV": 0.97, "magnetic_order": "antiferromagnetic"}, "notes_on_the_results": {"notes": ["HSE06 with spin–orbit coupling isn't set up here for magnets. The change that the coupling makes in r²SCAN would leave a gap of 2.00 eV, but what it does to this partly filled shell there needn't hold in HSE06."]}, "run_times": {"this_property": ["HSE06 single point with band energies, 2 runs (16 atoms, 36 k-points, bands at 6 k-points, spin-polarised): 4.5 to 5.8 min each on 16 vCPUs (Intel Xeon).", "PBEsol+U single point, 2 runs (16 atoms, 3×3×3 k-mesh, spin-polarised): 27 to 32 s each on 4 vCPUs (Intel Xeon).", "PBEsol+U search for the lowest filling of the orbitals (16 atoms, 3×3×3 k-mesh, spin-polarised, light settings): 36 s on 4 vCPUs (Intel Xeon).", "Together these used 2.8 vCPU-hours."]}}